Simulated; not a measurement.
{"formula": "InVO4", "space_group": "Cmcm", "property": "relaxed structure and ground state", "method": {"name": "revPBE", "program": "dft", "in_general": "The crystal is relaxed with density functional theory in a plane-wave PAW code, using revPBE, a GGA functional, with spin. DFT starts from a learned potential's guess (PET-MAD or PET-OMat) where that lies near the starting structure, and from the starting structure too where the guess goes far. A few collinear magnetic orders are tried wherever a moment survives, and the relaxation keeps the starting symmetry unless such an order lowers it. All this is at 0 K, for perfectly ordered crystals, without zero-point energy, spin–orbit coupling, a Hubbard U or long-range dispersion forces."}, "values": {"volume_Å3_per_atom": 14.53, "density_g_per_cm3": 4.38, "formation_energy_eV_per_atom": -1.935, "band_gap_eV": 2.91, "least_direct_gap_eV": 3.0, "magnetic_order": "none"}, "structure": {"cell": {"a": 5.825, "b": 8.803, "c": 6.801}, "sites": [["In", "4a", 0, 0, 0], ["V", "4c", 0, 0.355, 0.25], ["O", "8f", 0, 0.2441, 0.0503], ["O", "8g", 0.2438, 0.9693, 0.25]], "relaxed_in": "revPBE", "starting_structure": "a measured one from the Crystallography Open Database", "before_relaxation": {"space_group": "Cmcm", "cell": {"a": 5.765, "b": 8.542, "c": 6.592}, "sites": [["In", "4a", 0, 0, 0], ["V", "4c", 0, 0.3626, 0.25], ["O", "8f", 0, 0.2503, 0.0434], ["O", "8g", 0.2407, 0.9787, 0.25]]}}, "measured": ["Measured at an unlisted temperature: a = 5.765 Å, b = 8.542 Å and c = 6.592 Å (Touboul and Tolédano, Acta Crystallographica B 36, 240, 1980; COD 2106117). The relaxed volume is 7.4% larger. In the measured cell, the relaxed fractional coordinates put every atom within 0.09 Å of its measured place."], "notes_on_the_results": {"notes": ["Relaxed InVO₄: space group Cmcm, 12 atoms in the primitive cell, 14.53 Å³ per atom, 4.38 g/cm³", "Neighbours: In has 6 O (2 at 2.18 and 4 at 2.23 Å) [InO₆ octahedron, angles 79 to 101°]. V has 4 O (2 at 1.67 and 2 at 1.80 Å) [VO₄ tetrahedron]. O1 has 1 V at 1.67 Å and 1 In at 2.18 Å (V–O–In 135°). O2 has 1 V at 1.80 Å and 2 In at 2.23 Å. The shortest In–In distance is 3.40 Å and In–V 3.56 Å.", "Formation energy: −1.935 eV per atom, from tetragonal In (space group I4/mmm), bcc V (space group Im-3m) and O₂ molecules.", "Magnetism: no moments survive from a start with parallel spins.", "Band gap (revPBE): 2.91 eV, indirect, from Γ to a point near k = (0.28, 1, 0). The least direct gap is 3.00 eV, at the zone-boundary point k = (0, 1, 0). Here k is in the reciprocal axes of the conventional cell."]}, "run_times": {"this_calculation": ["revPBE single point, 2 runs (12 atoms): 8 s (240 k-points) and 22 s (60 k-points, spin-polarised) on 4 vCPUs (Intel Xeon).", "revPBE relaxation (12 atoms, 60 k-points, 8 steps): 32 s on 4 vCPUs (Intel Xeon).", "revPBE single point with band energies, 2 runs (12 atoms, 48 k-points): 6 s (bands at 78 k-points) and 6 s (bands at 16 k-points) on 4 vCPUs.", "Together these used 4.9 vCPU-minutes."]}}